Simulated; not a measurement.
{"series": "S on O's site in β-Ga2O3, at each charge, as a scatterer of heat", "what_changes": "the charge", "about": "These values are gathered from the members' own records, and the series may have further members that aren't given here. A pair of members is compared in the methods that have both. The methods disagree on it if two put it in opposite orders, each by more than any stated margin, and it's otherwise too close to tell if one is within that margin. Signs are counted likewise. A percentage is null where the mean size is within the margin. Agreement between methods doesn't show that they're right.", "quantities": [{"quantity": "the thermal resistivity that 1e20 defects per cm³ add at 300 K, in m K/kW", "methods_and_checks": ["Each value is from VASP's force constants in that method, our T-matrix for one defect, and phono3py's Boltzmann equation, with our own sum over the three lowest branches. HSE06 and PBEsol take part of their force constants from r²SCAN, so the three aren't independent. Scattering by free carriers is left out, and for dopants that give them the measured added resistivity is typically four times r²SCAN's. For other impurities r²SCAN's is typically off by a factor of 1.6, either way. Both missed our pass mark of 1.5. Defects nearly always lower the conductivity, so the tally of signs says little here."], "members": [{"member": "a charge of +2", "note": "It's at 4i (0.1647, 0, 0.6094). In r²SCAN the guest has moved 0.7 Å off the site of the O that it replaces, so it isn't a plain substitution.", "r²SCAN": 13.6, "HSE06": 13.7, "PBEsol": 14.5}, {"member": "a charge of 0", "note": "It's at 4i (0.1647, 0, 0.6094).", "r²SCAN": 3.93, "HSE06": 4.29, "PBEsol": 4.15}], "agreement": {"all methods": {"on_each_member's_sign": {"agree": 2, "disagree": 0}, "on_each_pair's_order": {"agree": 1, "disagree": 0}}, "HSE06 against r²SCAN": {"on_each_member's_sign": {"agree": 2, "disagree": 0}, "on_each_pair's_order": {"agree": 1, "disagree": 0}, "mean_difference": 0.23, "mean_absolute_difference_as_percent_of_the_mean_size": 2.6, "mean_absolute_difference_in_changes_between_members_as_percent_of_their_mean_size": 2.7}, "PBEsol against r²SCAN": {"on_each_member's_sign": {"agree": 2, "disagree": 0}, "on_each_pair's_order": {"agree": 1, "disagree": 0}, "mean_difference": 0.56, "mean_absolute_difference_as_percent_of_the_mean_size": 6.4, "mean_absolute_difference_in_changes_between_members_as_percent_of_their_mean_size": 7.0}}}, {"quantity": "the fall in the conductivity, as a mean over directions, at 300 K with 1e20 defects per cm³, in per cent", "methods_and_checks": ["Each value is from VASP's force constants in that method, our T-matrix for one defect, and phono3py's Boltzmann equation, with our own sum over the three lowest branches. HSE06 and PBEsol take part of their force constants from r²SCAN, so the three aren't independent. Scattering by free carriers is left out, and for dopants that give them the measured added resistivity is typically four times r²SCAN's. For other impurities r²SCAN's is typically off by a factor of 1.6, either way. Both missed our pass mark of 1.5. Defects nearly always lower the conductivity, so the tally of signs says little here."], "members": [{"member": "a charge of +2", "note": "It's at 4i (0.1647, 0, 0.6094). In r²SCAN the guest has moved 0.7 Å off the site of the O that it replaces, so it isn't a plain substitution.", "r²SCAN": 20.6, "HSE06": 18.4, "PBEsol": 20.0}, {"member": "a charge of 0", "note": "It's at 4i (0.1647, 0, 0.6094).", "r²SCAN": 7.0, "HSE06": 6.6, "PBEsol": 6.7}], "agreement": {"margin": 1.0, "all methods": {"on_each_member's_sign": {"agree": 2, "disagree": 0}, "on_each_pair's_order": {"agree": 1, "disagree": 0}}, "HSE06 against r²SCAN": {"on_each_member's_sign": {"agree": 2, "disagree": 0}, "on_each_pair's_order": {"agree": 1, "disagree": 0}, "mean_difference": -1.3, "mean_absolute_difference_as_percent_of_the_mean_size": 9.4, "mean_absolute_difference_in_changes_between_members_as_percent_of_their_mean_size": 13.2}, "PBEsol against r²SCAN": {"on_each_member's_sign": {"agree": 2, "disagree": 0}, "on_each_pair's_order": {"agree": 1, "disagree": 0}, "mean_difference": -0.45, "mean_absolute_difference_as_percent_of_the_mean_size": 3.3, "mean_absolute_difference_in_changes_between_members_as_percent_of_their_mean_size": 2.2}}}, {"quantity": "the guest's mean stiffness against being moved alone, as a change in per cent from that of the atom that it replaces", "methods_and_checks": ["Each value is from VASP's force constants in that method, our T-matrix for one defect, and phono3py's Boltzmann equation, with our own sum over the three lowest branches. HSE06 and PBEsol take part of their force constants from r²SCAN, so the three aren't independent. Scattering by free carriers is left out, and for dopants that give them the measured added resistivity is typically four times r²SCAN's. For other impurities r²SCAN's is typically off by a factor of 1.6, either way. Both missed our pass mark of 1.5."], "members": [{"member": "a charge of +2", "note": "It's at 4i (0.1647, 0, 0.6094). In r²SCAN the guest has moved 0.7 Å off the site of the O that it replaces, so it isn't a plain substitution.", "r²SCAN": 13.0, "HSE06": 21.0, "PBEsol": 16.0}, {"member": "a charge of 0", "note": "It's at 4i (0.1647, 0, 0.6094).", "r²SCAN": -1.0, "HSE06": -1.0, "PBEsol": 0.0}], "agreement": {"margin": 2.0, "all methods": {"on_each_member's_sign": {"agree": 1, "disagree": 0, "too_close_to_tell": 1}, "on_each_pair's_order": {"agree": 1, "disagree": 0}}, "HSE06 against r²SCAN": {"on_each_member's_sign": {"agree": 1, "disagree": 0, "too_close_to_tell": 1}, "on_each_pair's_order": {"agree": 1, "disagree": 0}, "mean_difference": 4.0, "mean_absolute_difference_as_percent_of_the_mean_size": 57.1, "mean_absolute_difference_in_changes_between_members_as_percent_of_their_mean_size": 57.1}, "PBEsol against r²SCAN": {"on_each_member's_sign": {"agree": 1, "disagree": 0, "too_close_to_tell": 1}, "on_each_pair's_order": {"agree": 1, "disagree": 0}, "mean_difference": 2.0, "mean_absolute_difference_as_percent_of_the_mean_size": 28.6, "mean_absolute_difference_in_changes_between_members_as_percent_of_their_mean_size": 14.3}}}]}